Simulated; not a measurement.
{"formula": "LaMg3P3", "space_group": "R-3", "property": "relaxed structure and formation energy", "method": {"name": "r²SCAN", "program": "dft", "known_error": "On compounds other than oxides and halides in our tests, it missed measured formation enthalpies by 0.06 eV per atom and volumes by 1.6% on average. Its competing phases and elements may have used any of our builds. Put on one zero, their energies agreed within 0.13 meV per atom in nine of ten, but about one magnetic run in fifty ended in another state."}, "notes": ["A learned potential took the relaxation's first steps, and DFT finished it. No distortion of lower symmetry was looked for, except any that an order of spins or orbitals brings, so the crystal may be unstable against one.", "The hull is built from a list of measured and predicted phases of these elements, in the same method. Most of those were relaxed by a learned potential and then loosely by DFT, which in a few left the potential's cell as it was.", "The formation energy is relative to double hcp La, hcp Mg and black P (measured enthalpies usually start from red P or else from white P, which lies higher).", "The gap in r²SCAN is typically 20 to 30% too narrow, by our tests."], "values": {"formation_energy_eV_per_atom": -1.071, "energy_above_hull_meV_per_atom": 38, "cohesive_energy_eV_per_atom": 3.82, "band_gap_eV": 1.56, "gap_is_direct": false, "least_direct_gap_eV": 1.96, "density_g_per_cm3": 3.02, "volume_Å3_per_atom": 23.94, "magnetic_order": "none", "dimensions_of_bonding": 3, "is_polar": false, "nearest_neighbours_Å": {"Mg–P": 2.56, "La–P": 3.0}, "neighbours": {"La": "6 P (3 at 3.00 and 3 at 3.05 Å) [LaP₆ octahedron, angles 87 to 96°]", "Mg": "4 P (1 at 2.56, 2 at 2.60 and 1 at 2.64 Å) [MgP₄ tetrahedron, angles 104 to 123°]", "P": "4 Mg (1 at 2.56, 2 at 2.60 and 1 at 2.64 Å) and 2 La at 3.00 and 3.05 Å"}, "shortest_distances_of_other_pairs_Å": {"Mg–Mg": 3.09, "La–Mg": 3.59}, "lowest_mixture_of_other_formulas": [{"formula": "Mg3P2", "space_group": "Ia-3", "share_of_atoms": 0.714, "formation_energy_eV_per_atom": -0.824, "structure_is_from": "the Materials Project"}, {"formula": "LaP", "space_group": "Fm-3m", "share_of_atoms": 0.286, "formation_energy_eV_per_atom": -1.823, "structure_is_from": "the Materials Project"}], "energy_above_that_mixture_meV_per_atom": 38}, "structure": {"cell": {"a": 7.425, "c": 21.057}, "sites": [["La", "6c", 0, 0, 0.167], ["Mg", "18f", 0.008, 0.3148, 0.621], ["P", "18f", 0.0047, 0.3548, 0.413]], "relaxed_in": "r²SCAN", "before_relaxation": {"source": "a calculated one from the Alexandria database", "space_group": "R-3", "cell": {"a": 7.454, "c": 20.967}, "sites": [["La", "6c", 0, 0, 0.1669], ["Mg", "18f", 0.0078, 0.3151, 0.6206], ["P", "18f", 0.0046, 0.3545, 0.4139]]}}, "notes_on_the_results": {"notes": ["Through its 6 P, La shares edges with 3 La and 6 Mg, and corners with 12 Mg. Through its 4 P, Mg shares edges with 2 La and 3 Mg, and corners with 4 La and 6 Mg (Mg–P–Mg 102 to 120°).", "Another structure of this formula, one built by analogy with a form of LaZn₃P₃, in space group P6_3/mmc, lies 19 meV per atom below the crystal. That structure has a formation energy of −1.090 eV per atom and 23.6 Å³ per atom, and is listed with 14 atoms in its primitive cell. On its own mesh of k-points, that structure's gap is 1.2 eV in r²SCAN.", "No moments survive from a start with parallel spins.", "The band gap is indirect, from Γ to a point near k = (0, 0.5, 0.5). The least direct gap lies at a point near k = (0.46, −0.45, 0.23). Here k is in the reciprocal axes of the conventional cell."]}, "run_times": {"relaxation_and_ground_state": ["The learned potential PET-MAD, first guess at the structure, which DFT may not use (14 atoms): 16 s on 4 vCPUs (AMD EPYC).", "r²SCAN single point, 2 runs (14 atoms): 11 s (5×5×5 k-mesh) and 13 s (3×3×3 k-mesh, spin-polarised) on 4 vCPUs.", "r²SCAN relaxation (14 atoms, 3×3×3 k-mesh, 4 steps): 11 s on 4 vCPUs (AMD EPYC).", "r²SCAN single point with band energies, 2 runs (14 atoms, 3×3×3 k-mesh): 6 s (bands at 45 k-points) and 7 s (bands at 51 k-points) on 16 vCPUs (AMD EPYC).", "r²SCAN single point with band energies, 2 runs (14 atoms, 3×3×3 k-mesh): 11 s (bands at 15 k-points) and 17 s (bands at 40 k-points) on 4 vCPUs (AMD EPYC).", "Together these used 8.7 vCPU-minutes."]}}